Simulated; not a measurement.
{"formula": "Sc2NiCuGa4", "space_group": "Amm2", "property": "surface energy and work function", "of": {"face": "(0 0 1)", "terminations": ["Cu, with 2 Ga at 0.68 Å beneath it as cut", "Ni, with 2 Ga at 0.68 Å beneath it as cut"]}, "method": {"name": "r²SCAN on a slab", "program": "dft", "known_error": "In our r²SCAN tests, work functions were 0.2 eV too low on average and up to 0.7 (37 faces of 16 crystals), and five elements' mean surface energies within 21% of measurement; compounds' are untested."}, "notes": ["The slab has no spin, so any moment that Ni would take up at the face is left out.", "The surface stress is rough: in our test on one face of a metal, it went from 0.8 to 1.9 N/m with the mesh and the thickness.", "The slab's two sides differ, so its energy and stress are their means, and any pair of numbers is in the order of the terminations.", "The slab is bare and stoichiometric. A learned potential (PET-OMat) chose its cut and starting positions, from which r²SCAN relaxed it, with its middle held. A reconstruction may have been missed, and no other thickness was tried."], "values": {"mean_surface_energy_J_per_m2": 1.39, "work_function_eV": [4.43, 4.43], "mean_tensile_surface_stress_averaged_over_directions_N_per_m": 1.2, "outer_atoms_move_out_from_slab_middle_A": [{"Cu": -0.19}, {"Ni": -0.32}]}, "structure": {"cell": {"a": 6.37, "b": 4.07, "c": 9.568}, "sites": [["Sc", "2a", 0, 0, 0], ["Sc", "2b", 0.5, 0, 0.156], ["Ni", "2a", 0, 0, 0.2816], ["Cu", "2b", 0.5, 0, 0.8714], ["Ga", "4c", 0.1973, 0, 0.7103], ["Ga", "4c", 0.2972, 0, 0.4425]], "relaxed_in": "r²SCAN", "starting_structure": "a calculated one from the Open Quantum Materials Database", "slab": {"atoms": 24, "thickness_A": 14.4, "surface_cell": {"a": 4.07, "b": 6.37, "gamma": 90.0}}}, "ground_state": {"method": "r²SCAN", "program": "dft", "energy_above_hull_meV_per_atom": 0, "magnetic_order": "none"}, "notes_on_the_results": {"notes": ["The cut breaks 15.4 Sc–Ga (3.03 to 3.04 Å), 7.7 Cu–Ga (2.47 Å), 7.7 Ni–Ga (2.44 Å), 7.7 Sc–Cu (2.90 Å) and 7.7 Sc–Ni (2.92 Å) bonds per nm², for the two new faces together.", "Another cut of this face gives 1.37 J/m², as the mean of its two sides."]}, "run_times": {"this_property": ["The learned potential PET-OMat, first guess at the structure, which DFT may not use (8 atoms): 7 s on 4 vCPUs (AMD EPYC).", "The learned potential PET-OMat, screening and relaxations of candidate slabs, 3 runs (at most 112 atoms): from 39 s (1 face) to 3.4 min (13 faces) on 16 vCPUs (AMD EPYC), summing to 4.7 min.", "r²SCAN relaxation in a fixed cell, 6 runs (cell with vacuum): from 19 s (24 atoms, 54 k-points, 5 steps) to 2.6 min (48 atoms, 27 k-points, 5 steps) on 16 vCPUs, summing to 6.8 min.", "r²SCAN single point, 11 runs: from 21 s (8 atoms, 2,156 k-points) to 3.4 min (48 atoms, 56 k-points, cell with vacuum) on 16 vCPUs (Intel Xeon), summing to 18 min.", "Together these used 7.8 vCPU-hours.", "These runs were for 6 cuts of its faces together."]}}